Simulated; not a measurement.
{"property": "adsorption energy", "adsorbate": "benzotriazole", "adsorbate_name": "benzotriazole", "adsorbate_formula": "C6H5N3", "surface": "bare Ir(111)", "series": ["Adsorption of aromatic rings on bare Ir(111), changing the ring", "Adsorption of benzotriazole on the close-packed faces of bare metals, changing the metal"], "definition": "The energy of the slab with one adsorbate, less those of the relaxed clean slab and the free adsorbate, so that a negative one means binding. It has no zero-point, thermal or spin–orbit term.", "method": "Plane-wave PAW DFT, with a dipole correction and Gaussian smearing of 0.2 eV, extrapolated to none. r²SCAN+rVV10 relaxed the slabs at a cutoff of 570 eV with a shifted 2×2 mesh, and their energies are single points with a shifted 3×3 mesh. rev-vdW-DF2 and vdW-DF2 each relaxed the lowest structure and its references again, with no search of its own (so a looser form may be lower in it) and with the slab scaled to its own lattice, at 510 eV (570 for vdW-DF2). The free adsorbate is in a box, at Γ with 0.01 eV of smearing, relaxed from a conformer that the learned potential OrbMol chose. The DFT code's cutoffs are the middle of a smooth edge, and its single points have its search for lower electronic states. The slab's runs have no spin.", "slab": "The slab was cut from the bulk crystal, with 4 atomic layers. The lowest 2 are held at the bulk's places. Its cell has 64 Ir, and one adsorbate on one side, which is 0.98 per nm².", "search": "The learned potential PET-MAD with D3 and another learned potential proposed poses from 240 starts and 64 further moves. DFT took a few steps in 10 trials, and went on to relax 2. The search was for the whole molecule, and didn't look for its reactions, whose products may lie much lower. Starts were put in contact, so a barrier may lie between the gas and a structure here.", "known_errors": "Against 16 measured energies of NH₃ and small organic molecules on Cu, Ag, Au and Pt, r²SCAN+rVV10 failed our check. It missed them by 0.22 eV on average (31% of their mean), always binding too strongly, and changes between like cases by 0.22 eV (42%). The other methods' errors in the energies were 11% in rev-vdW-DF2, 34% in vdW-DF2 and 55% in RPBE (4 cases). Against the RPA on its own structures, on Cu, Ru, Mo and TiN, r²SCAN+rVV10 bound molecules more strongly by 0.42 eV on average (44%, in 38 cases), and atoms and radicals by 0.45 eV (12%, in 17). rev-vdW-DF2 did so by 21% and 13%. In 70 random cases, two searches that were at least as thorough as this one differed by over 0.05 eV in five (by up to 1.2 eV, or about 50%), and in a sixth only one of them found a minimum with the molecule whole. So a lower structure is missed in a few per cent or more. In 25 cases, 1.3 to 2 times the area moved the energy by 0.02 eV on average (1%), and 0.19 at most. On ten metallic faces two more held layers moved CO's and O's energies by 0.06 eV on average (2%), and by 0.13 at most. ", "adsorption_energy_eV": {"r²SCAN+rVV10": -2.33, "rev-vdW-DF2": -1.93}, "in_r²SCAN+rVV10": {"geometry": {"about": "A bond here is a distance within 0.4 Å of the sum of two covalent radii, or 0.3 Å with H.", "binding": "6 of its C are each bonded to 1 Ir of the surface; 2 of its N are each bonded to 1 Ir of the surface.", "bonds_to_the_surface": {"adsorbate C (which had bonds to 2 C and 1 H) to surface Ir": {"ang": [2.14, 2.19, 2.2, 2.22], "bond_index_ICOBI": [0.54, 0.41, 0.41, 0.51]}, "adsorbate N (which had bonds to 1 C and 1 N) to surface Ir": {"ang": [2.15], "bond_index_ICOBI": [0.39]}, "adsorbate N (which had bonds to 2 N) to surface Ir": {"ang": [2.17], "bond_index_ICOBI": [0.4]}, "adsorbate C (which had bonds to 2 C and 1 N) to surface Ir": {"ang": [2.27, 2.29], "bond_index_ICOBI": [0.25, 0.27]}}, "height_of_its_lowest_N_over_the_outermost_Ir_ang": 1.98, "its_most_changed_bonds_free_and_adsorbed_ang": {"C–C": [[1.38, 1.485], [1.382, 1.487], [1.394, 1.475], [1.396, 1.461]], "N–N": [[1.288, 1.373], [1.359, 1.403]], "C–N": [[1.358, 1.386], [1.376, 1.394]]}, "largest_move_in_the_slab_but_for_H_ang": {"Ir": 0.18}, "shortest_distance_to_its_periodic_images_ang": 5.45}, "parts_of_the_energy_eV": {"straining_the_slab": 0.54, "straining_the_adsorbate": 2.42, "between_its_periodic_images_without_the_slab": -0.02, "joining_the_two_in_those_shapes": -5.27}, "rVV10's_term_within_the_whole_eV": -1.02, "bader_charges_e": {"net_on_the_adsorbate's_atoms": -0.44, "at_its_closest_bonds_before_and_after": {"adsorbate N (which had bonds to 1 C and 1 N)": [-0.53, -0.61], "adsorbate N (which had bonds to 2 N)": [-0.05, -0.18], "adsorbate C (which had bonds to 2 C and 1 H)": [0.01, -0.04], "adsorbate C (which had bonds to 2 C and 1 N)": [0.41, 0.32]}}, "dipole_of_the_free_adsorbate_debye": 4.06, "work_function_clean_and_covered_eV": [5.63, 4.45], "d_band_centre_of_the_clean_site_from_the_fermi_level_eV": {"Ir": -2.32}, "other_relaxed_structures": [{"binding": "6 of its C are each bonded to 1 Ir of the surface.", "closest_bonds": ["adsorbate C (which had bonds to 2 C and 1 H) to surface Ir, 2.16 Å", "adsorbate C (which had bonds to 2 C and 1 H) to surface Ir, 2.16 Å"], "energy_from_the_same_zero_eV": -2.26}], "structure": {"about": "In Å, from the slab's nearest atom, with z along the outward normal.", "cell_ang": [[10.844, 0.0, 0.0], [-5.422, 9.391, 0.0], [0.0, 0.0, 28.0]], "adsorbate": ["C -0.84 1.74 2.13", "C -2.11 2.40 2.16", "C -3.42 1.70 2.12", "C -3.23 0.24 2.12", "N -4.07 -0.80 2.49", "N -3.50 -2.01 2.06", "N -2.15 -1.78 1.94", "C -1.96 -0.40 1.98", "C -0.66 0.27 2.01", "H 0.01 2.30 2.51", "H -2.14 3.42 2.54", "H -4.18 2.08 2.80", "H -5.07 -0.76 2.30", "H 0.07 -0.17 2.69"], "nearest_atoms_of_the_slab": ["Ir 0.00 0.00 0.00", "Ir -1.38 -2.41 0.04", "Ir -4.10 -2.39 0.01", "Ir -1.34 2.39 0.10", "Ir -4.10 2.31 0.09", "Ir -2.76 0.00 -0.11", "Ir -5.51 0.00 -0.10", "Ir 1.38 2.35 -0.09", "Ir -2.74 4.72 -0.07", "Ir -6.81 -2.37 -0.06", "Ir -0.02 4.70 -0.07", "Ir -2.73 -4.74 -0.08", "Ir 1.35 -2.36 -0.06", "Ir 2.69 -0.01 -0.07", "Ir -6.80 2.33 -0.07"]}}, "as_the_other_functionals_relaxed_it": {"rev-vdW-DF2": {"lattice_longer_by_percent": 0.6, "bond_from_its_C_to_Ir_ang": 2.15}, "vdW-DF2": {"lattice_longer_by_percent": 4.0, "binding": "4 of its C are each bonded to 1 Ir of the surface.", "bond_from_its_C_to_Ir_ang": 2.28}}, "orbital_levels_from_the_vacuum_eV": {"about": "An empty level within 1.2 eV of the vacuum is left out.", "r²SCAN+rVV10": {"free_adsorbate": {"highest_filled": -6.32, "lowest_empty": -2.14}}}, "runs_below": "They are those on the slab with its adsorbate, and any that ran out of memory. The references' had like inputs, and are left out with their warnings. The first steps were stopped after six on purpose, which the DFT code can call a failure.", "run_times": ["relaxations with a learned potential, and not DFT (78 atoms): 30 s on one shared H100.", "search for poses with the learned potential PET-MAD-S 1.6.0 and D3 (78 atoms): 1,036 s on 16 vCPUs (AMD EPYC).", "r²SCAN+rVV10 first steps from several poses in the DFT code, 3 runs (78 atoms): 878 to 1,761 s each on 8 vCPUs (AMD EPYC, Intel Xeon).", "r²SCAN+rVV10 relaxation (78 atoms): 78 s on 8 vCPUs (AMD EPYC).", "r²SCAN+rVV10 single point, 2 runs (78 atoms): 810 to 1,062 s each on 8 vCPUs (AMD EPYC, Intel Xeon).", "rev-vdW-DF2 relaxation (78 atoms): 216 s on 8 vCPUs (Intel Xeon).", "rev-vdW-DF2 single point (78 atoms): 223 s on 8 vCPUs (Intel Xeon).", "vdW-DF2 relaxation (78 atoms): 773 s on 8 vCPUs (Intel Xeon).", "vdW-DF2 single point (78 atoms): 102 s on 8 vCPUs (AMD EPYC)."]}